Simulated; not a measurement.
{"formula": "Y4BiP2", "space_group": "Cmcm", "property": "electric field gradients and quadrupole couplings", "method": {"name": "r²SCAN+rVV10", "program": "dft", "known_error": "In our tests on 74 crystals, none a known magnet or with a U, 83 quadrupole couplings lay typically 10% from the measured ones, but small ones can be far off, and in four salts with nearly degenerate d orbitals Fe's Mössbauer splittings were mostly 1.6 to 3 times too large."}, "notes": ["The gradients are for atoms at rest. Vzz is the tensor's principal value of largest size. A coupling is the size of eQVzz/h, for the isotope's tabulated quadrupole moment Q (Stone, IAEA, INDC(NDS)-0833, 2021, and for Bi arXiv:2503.19488). A site's number counts its element's sites in the structure's order. The gradients are calculated with harder PAW data than usual, which can change the gradients at elements other than Bi by about a tenth.", "Spin–orbit coupling is left out, which can move the gradients at and beside Bi. In our tests it moved some heavy elements' by next to nothing, and Bi's in Bi₂Se₃ by over half."], "caution": "Some of these results are doubtful; see the notes after them.", "values": {"sites": {"Y1": {"Vzz_1e21_V_per_m2": 12.4, "asymmetry": 0.05}, "Y2": {"Vzz_1e21_V_per_m2": -5.2, "asymmetry": 0.99}, "Y3": {"Vzz_1e21_V_per_m2": -2.77, "asymmetry": 0.52}, "Bi": {"Vzz_1e21_V_per_m2": -29.2, "asymmetry": 0.55, "Vzz_axis": "along a", "isotope": "209Bi", "quadrupole_coupling_size_MHz": 298, "highest_NQR_line_MHz": 48.4}, "P": {"Vzz_1e21_V_per_m2": -0.84, "asymmetry": 0.04}}}, "structure": {"cell": {"a": 4.109, "b": 13.203, "c": 13.525}, "sites": [["Y", "4a", 0, 0, 0], ["Y", "4c", 0, 0.4338, 0.25], ["Y", "8f", 0, 0.2633, 0.6149], ["Bi", "4c", 0, 0.109, 0.25], ["P", "8f", 0, 0.3667, 0.059]], "relaxed_in": "r²SCAN+rVV10", "starting_structure": "a calculated one from the Alexandria database"}, "ground_state": {"method": "r²SCAN+rVV10", "program": "dft", "energy_above_hull_meV_per_atom": 14, "magnetic_order": "ferromagnetic", "kind_of_order_is_decided_in_this_method": false}, "notes_on_the_results": {"notes": ["The run for the nuclei lost most of the crystal's weak moments, so its values aren't those of the magnetic state.", "By Löwdin's projections, Bi's p orbital along the axis of Vzz holds 1.35 electrons, and the two across it 1.30 each on average. These counts move charge from anions to cations, so they compare only between sites with like neighbours, and to about 0.03 electron. In our tests an imbalance of under 0.2 electron followed the gradient poorly.", "At Y1, Y2, Y3 and P, a coarser mesh of k-points may change the gradient by up to a quarter, or by 0.04 × 10²¹ V/m² where it is small.", "Where the asymmetry is near 1, Vzz's sign and axis say little.", "The remaining notes are on the crystal's structure and ground state.", "The magnetic order is undecided, since the lowest states are too close to rank with confidence. DFT often gives a metal weak moments that the real one lacks, so this one's may not be real."]}, "run_times": {"this_property": ["r²SCAN+rVV10 single point with electric field gradients, 2 runs (14 atoms, spin-polarised, 800 eV cutoff): 2.7 min (240 k-points) and 5.6 min (576 k-points) on 16 vCPUs (AMD EPYC).", "r²SCAN+rVV10 single point, 2 runs (14 atoms, 240 k-points, spin-polarised): 65 to 81 s each on 16 vCPUs (AMD EPYC).", "Together these used 2.9 vCPU-hours."]}}